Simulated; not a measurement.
{"material": "ScPd₃ on Ge(001)", "family": "metallic compounds on silicon and germanium", "design": {"semiconductor": "Ge", "face": "(001)", "contact": "ScPd3"}, "name": "ScPd₃ on Ge(001)", "semiconductor": "Ge", "semiconductor_face": "(001)", "contact": "ScPd3", "contact_structure": "relaxed from COD 1523568", "contact_space_group": "Pm-3m", "spin": "none, so any magnetic order is left out", "terminating_element": null, "segregated_element": null, "method": "Periodic cells of alternating semiconductor and contact, each with two interfaces and its own orientation of the contact, which takes the strain. The learned potential PET-MAD chose each cell's endings and arrangement. Our DFT code then relaxed all but the semiconductor's middle in r²SCAN (PAW, 480 eV). A barrier joins r²SCAN's Fermi level to the bulk's HSE06 band edges through the electrostatic potential in that middle, with spin–orbit coupling in the valence edge. It and the interface energy are means of the cell's two interfaces. The interface energy is against the bulk semiconductor and the strained contact, whose strain energy is the learned potential's, at the chemical potentials given, which are in the middle of any range that is left free, and against the pure element for any added atoms. That with no reservoir has each cell at the potentials that favour it least, of those that the two crystals allow. A relaxation has settled once its forces are under 0.12 eV/Å and the next step promises under 0.03 eV, or once they are under 0.35 eV/Å and two steps have gained under 0.03 eV.", "check_against_measurements": {"summary": "This method failed its comparison with measurements on such contacts. Against published barriers of 12 compound contacts on Si and Ge, half of them sputtered nitrides and most with one reading, it was 0.30 eV off (root mean square). The difference between two contacts was 0.36 eV off, which is worse than the 0.26 eV of predicting none, and had the right sign in only 7 of 18 pairs that differ by 0.2 eV or more. Three of the nitrides, including the worst miss, had an amorphous layer at the interface, which the calculation lacks, but it fails without them too. SiGe and interface energies are unchecked. So these values are this method's, and aren't known to be a real contact's.", "properties": {}}, "known_limit": "In the comparison with measurements, six of the seven contacts on Ge whose electron barriers were calculated under 0.35 eV measure 0.49 to 0.60 eV. So a low calculated electron barrier on Ge, or a high one for holes, is probably not a real contact's.", "notes": ["every interface is clean and at 0 K; the search lets the outer 3 to 4 Å of each crystal mix, which for a reactive metal can take up most or all of the contact, as that may be only 11 Å thick", "the search is short and can miss the lowest arrangement, and the barriers have no image lowering or band bending", "the k-mesh is shifted to leave out the zone's centre, so states at a band's very edge aren't sampled; a negative barrier means that the Fermi level lies in the band, and its size is rough", "VASP supplied the band edges' small steps from the k-mesh to the true extrema, and the spin–orbit shift"], "caution": "Some of these results are doubtful; see the notes after them.", "electron_barrier_eV": 0.47, "hole_barrier_eV": 0.19, "hse06_band_gap_eV": 0.65, "interface_energy_J_per_m2": 0.3, "interface_energy_with_no_reservoir_J_per_m2": 0.68, "values_are": "means over the cells", "cells_without_a_result": 0, "barrier_standard_error_eV": 0.1, "barrier_standard_error_is": "from the 0.14 eV by which such a contact's cells usually scatter", "chemical_potentials_against_the_elements_eV": {"Ge": 0.0, "Sc": -1.77, "Pd": -0.59}, "cells": [{"contact_face": "(100)", "contact_strains_percent": [1.0, 1.0], "area_angstrom2": 64.4, "formula": "Ge68Pd40Sc16", "electron_barrier_eV": 0.38, "hole_barrier_eV": 0.27, "interface_energy_J_per_m2": 0.16, "k_mesh": [4, 4, 1], "largest_force_eV_per_angstrom": 0.04, "relaxation_settled": true, "thickest_mixed_layer_angstrom": 0.0, "contact_atoms": 56, "contact_atoms_over_3.6_angstrom_from_the_semiconductors": 40, "structure_from_the_learned_potential": {"lattice_angstrom": [[8.027, 0.0, 0.0], [0.0, 8.027, 0.0], [-2.024, -2.021, 38.164]], "species": ["Pd", "Pd", "Pd", "Pd", "Pd", "Pd", "Pd", "Pd", "Sc", "Sc", "Sc", "Sc", "Pd", "Pd", "Pd", "Pd", "Ge", "Ge", "Ge", "Ge", "Ge", "Ge", "Ge", "Ge", "Ge", "Ge", "Ge", "Ge", "Ge", "Ge", "Ge", "Ge", "Ge", "Ge", "Ge", "Ge", "Ge", "Ge", "Ge", "Ge", "Ge", "Ge", "Ge", "Ge", "Ge", "Ge", "Ge", "Ge", "Ge", "Ge", "Ge", "Ge", "Ge", "Ge", "Ge", "Ge", "Ge", "Ge", "Ge", "Ge", "Ge", "Ge", "Ge", "Ge", "Ge", "Ge", "Ge", "Ge", "Ge", "Ge", "Ge", "Ge", "Ge", "Ge", "Ge", "Ge", "Ge", "Ge", "Ge", "Ge", "Ge", "Ge", "Ge", "Ge", "Pd", "Pd", "Pd", "Pd", "Sc", "Sc", "Sc", "Sc", "Pd", "Pd", "Pd", "Pd", "Pd", "Pd", "Pd", "Pd", "Sc", "Pd", "Sc", "Pd", "Sc", "Pd", "Sc", "Pd", "Pd", "Pd", "Pd", "Pd", "Pd", "Pd", "Pd", "Pd", "Sc", "Pd", "Sc", "Pd", "Sc", "Pd", "Sc", "Pd"], "cartesian_positions_angstrom": [[6.03, 2.016, -16.55], [2.017, 6.03, -16.55], [2.016, 2.016, -16.55], [6.029, 6.03, -16.55], [8.038, 4.023, -16.541], [8.038, 8.036, -16.541], [4.025, 8.037, -16.541], [4.025, 4.022, -16.541], [4.021, 2.016, -14.722], [4.022, 6.029, -14.722], [8.035, 6.029, -14.722], [8.035, 2.016, -14.722], [2.015, 8.034, -14.502], [2.015, 4.02, -14.502], [6.028, 4.02, -14.502], [6.028, 8.034, -14.502], [4.025, 4.02, -12.828], [8.038, 8.034, -12.828], [4.025, 8.034, -12.828], [8.038, 4.02, -12.828], [4.026, 6.028, -11.377], [8.039, 6.028, -11.377], [4.026, 2.014, -11.376], [8.039, 2.014, -11.376], [2.018, 6.028, -9.958], [6.032, 6.028, -9.958], [2.018, 2.014, -9.954], [6.032, 2.014, -9.954], [2.013, 4.022, -8.531], [6.026, 4.022, -8.531], [6.026, 8.032, -8.531], [2.013, 8.032, -8.531], [4.018, 4.016, -7.105], [8.031, 4.016, -7.106], [8.031, 0.006, -7.106], [4.018, 8.033, -7.106], [4.015, 6.024, -5.682], [4.015, 2.01, -5.679], [0.002, 6.024, -5.682], [0.002, 2.01, -5.679], [6.02, 2.007, -4.257], [6.02, 6.02, -4.257], [2.007, 2.007, -4.257], [2.007, 6.02, -4.257], [6.02, 4.013, -2.838], [6.02, 8.027, -2.838], [2.007, 4.013, -2.838], [2.007, 8.027, -2.838], [0.0, 0.0, -1.419], [0.0, 4.013, -1.419], [4.013, 0.0, -1.419], [4.013, 4.013, -1.419], [0.0, 2.007, 0.0], [0.0, 6.02, 0.0], [4.013, 2.007, 0.0], [4.013, 6.02, 0.0], [2.007, 6.02, 1.419], [2.007, 2.007, 1.419], [6.02, 6.02, 1.419], [6.02, 2.007, 1.419], [2.007, 8.027, 2.838], [2.007, 4.013, 2.838], [6.02, 8.027, 2.838], [6.02, 4.013, 2.838], [4.013, 4.013, 4.257], [4.013, 0.0, 4.257], [8.027, 4.013, 4.257], [8.027, 0.0, 4.257], [4.009, 6.02, 5.683], [4.009, 2.006, 5.683], [8.022, 6.02, 5.683], [8.022, 2.006, 5.683], [6.014, 6.014, 7.106], [2.001, 2.0, 7.106], [6.015, 2.0, 7.106], [2.001, 6.014, 7.106], [6.013, 8.019, 8.526], [2.0, 4.005, 8.526], [2.0, 8.018, 8.526], [6.013, 4.005, 8.526], [8.019, 8.023, 9.976], [4.006, 4.01, 9.976], [8.019, 4.01, 9.976], [4.006, 8.023, 9.976], [4.004, 6.016, 11.65], [8.018, 2.002, 11.65], [8.017, 6.016, 11.65], [4.004, 2.002, 11.65], [6.011, 4.005, 11.868], [6.012, -0.007, 11.868], [1.999, 4.005, 11.868], [1.998, 8.017, 11.868], [8.018, 4.009, 13.689], [8.018, 8.022, 13.689], [4.005, 8.022, 13.689], [4.005, 4.009, 13.689], [6.013, 6.015, 13.697], [1.999, 6.015, 13.698], [6.012, 2.001, 13.698], [1.999, 2.001, 13.697], [2.0, 8.021, 15.712], [4.005, 2.003, 15.675], [1.999, 4.007, 15.712], [4.004, 6.016, 15.675], [6.013, 8.021, 15.712], [8.018, 2.003, 15.675], [6.013, 4.008, 15.712], [8.018, 6.016, 15.675], [2.0, 2.002, 17.655], [4.005, 8.023, 17.656], [2.0, 6.016, 17.655], [4.005, 4.009, 17.656], [6.013, 2.002, 17.655], [8.019, 8.023, 17.656], [6.013, 6.016, 17.655], [8.019, 4.009, 17.656], [2.0, 8.021, 19.595], [4.005, 2.003, 19.637], [2.0, 4.008, 19.595], [4.005, 6.016, 19.637], [6.013, 8.021, 19.595], [8.018, 2.003, 19.637], [6.013, 4.008, 19.595], [8.018, 6.016, 19.637]]}, "structure_relaxed_in_r2scan": {"lattice_angstrom": [[8.027, 0.0, 0.0], [0.0, 8.027, 0.0], [-2.022, -2.018, 38.164]], "species": ["Pd", "Pd", "Pd", "Pd", "Pd", "Pd", "Pd", "Pd", "Sc", "Sc", "Sc", "Sc", "Pd", "Pd", "Pd", "Pd", "Ge", "Ge", "Ge", "Ge", "Ge", "Ge", "Ge", "Ge", "Ge", "Ge", "Ge", "Ge", "Ge", "Ge", "Ge", "Ge", "Ge", "Ge", "Ge", "Ge", "Ge", "Ge", "Ge", "Ge", "Ge", "Ge", "Ge", "Ge", "Ge", "Ge", "Ge", "Ge", "Ge", "Ge", "Ge", "Ge", "Ge", "Ge", "Ge", "Ge", "Ge", "Ge", "Ge", "Ge", "Ge", "Ge", "Ge", "Ge", "Ge", "Ge", "Ge", "Ge", "Ge", "Ge", "Ge", "Ge", "Ge", "Ge", "Ge", "Ge", "Ge", "Ge", "Ge", "Ge", "Ge", "Ge", "Ge", "Ge", "Pd", "Pd", "Pd", "Pd", "Sc", "Sc", "Sc", "Sc", "Pd", "Pd", "Pd", "Pd", "Pd", "Pd", "Pd", "Pd", "Sc", "Pd", "Sc", "Pd", "Sc", "Pd", "Sc", "Pd", "Pd", "Pd", "Pd", "Pd", "Pd", "Pd", "Pd", "Pd", "Sc", "Pd", "Sc", "Pd", "Sc", "Pd", "Sc", "Pd"], "cartesian_positions_angstrom": [[6.029, 2.013, -16.562], [2.016, 6.027, -16.562], [2.016, 2.013, -16.562], [6.029, 6.027, -16.562], [8.036, 4.02, -16.54], [8.036, 8.033, -16.54], [4.023, 8.033, -16.54], [4.023, 4.02, -16.54], [4.022, 2.013, -14.784], [4.022, 6.026, -14.784], [8.036, 6.026, -14.784], [8.036, 2.013, -14.784], [2.016, 8.033, -14.508], [2.016, 4.02, -14.508], [6.029, 4.02, -14.508], [6.029, 8.033, -14.508], [4.023, 4.019, -12.829], [8.036, 8.033, -12.829], [4.023, 8.033, -12.829], [8.036, 4.019, -12.829], [4.021, 6.026, -11.376], [8.034, 6.026, -11.376], [4.021, 2.012, -11.376], [8.034, 2.012, -11.376], [2.014, 6.024, -9.955], [6.027, 6.024, -9.955], [2.014, 2.01, -9.954], [6.027, 2.01, -9.954], [2.011, 4.017, -8.53], [6.024, 4.017, -8.53], [6.024, 8.03, -8.53], [2.011, 8.03, -8.53], [4.017, 4.015, -7.107], [8.03, 4.015, -7.107], [8.03, 0.002, -7.107], [4.017, 8.029, -7.107], [4.014, 6.022, -5.683], [4.014, 2.008, -5.683], [0.001, 6.022, -5.683], [0.001, 2.008, -5.683], [6.02, 2.007, -4.257], [6.02, 6.02, -4.257], [2.007, 2.007, -4.257], [2.007, 6.02, -4.257], [6.02, 4.013, -2.838], [6.02, 8.027, -2.838], [2.007, 4.013, -2.838], [2.007, 8.027, -2.838], [0.0, 0.0, -1.419], [0.0, 4.013, -1.419], [4.013, 0.0, -1.419], [4.013, 4.013, -1.419], [0.0, 2.007, 0.0], [0.0, 6.02, 0.0], [4.013, 2.007, 0.0], [4.013, 6.02, 0.0], [2.007, 6.02, 1.419], [2.007, 2.007, 1.419], [6.02, 6.02, 1.419], [6.02, 2.007, 1.419], [2.007, 8.027, 2.838], [2.007, 4.013, 2.838], [6.02, 8.027, 2.838], [6.02, 4.013, 2.838], [4.013, 4.013, 4.257], [4.013, 0.0, 4.257], [8.027, 4.013, 4.257], [8.027, 0.0, 4.257], [4.011, 6.02, 5.68], [4.011, 2.006, 5.68], [8.024, 6.02, 5.68], [8.024, 2.006, 5.68], [6.017, 6.017, 7.106], [2.004, 2.004, 7.106], [6.017, 2.004, 7.106], [2.004, 6.017, 7.106], [6.016, 8.023, 8.527], [2.003, 4.01, 8.527], [2.003, 8.023, 8.527], [6.016, 4.01, 8.527], [8.022, 8.023, 9.979], [4.008, 4.01, 9.979], [8.022, 4.01, 9.979], [4.008, 8.023, 9.979], [4.008, 6.016, 11.658], [8.021, 2.002, 11.658], [8.021, 6.016, 11.658], [4.008, 2.002, 11.658], [6.015, 4.009, 11.935], [6.015, -0.004, 11.935], [2.001, 4.009, 11.935], [2.001, 8.022, 11.935], [8.021, 4.009, 13.69], [8.021, 8.022, 13.69], [4.007, 8.022, 13.69], [4.007, 4.009, 13.69], [6.014, 6.016, 13.712], [2.001, 6.016, 13.712], [6.014, 2.002, 13.712], [2.001, 2.002, 13.712], [2.001, 8.022, 15.758], [4.007, 2.002, 15.667], [2.001, 4.008, 15.758], [4.007, 6.015, 15.667], [6.014, 8.022, 15.758], [8.02, 2.002, 15.667], [6.014, 4.008, 15.758], [8.02, 6.015, 15.667], [2.0, 2.002, 17.658], [4.007, 8.022, 17.656], [2.0, 6.015, 17.658], [4.007, 4.009, 17.656], [6.014, 2.002, 17.658], [8.02, 8.022, 17.656], [6.014, 6.015, 17.658], [8.02, 4.009, 17.656], [2.0, 8.022, 19.556], [4.007, 2.002, 19.647], [2.0, 4.008, 19.556], [4.007, 6.015, 19.647], [6.013, 8.022, 19.556], [8.02, 2.002, 19.647], [6.013, 4.008, 19.556], [8.02, 6.015, 19.647]]}}, {"contact_face": "(100)", "contact_strains_percent": [1.0, 1.0], "area_angstrom2": 80.5, "formula": "Ge78Pd51Sc16", "electron_barrier_eV": 0.56, "hole_barrier_eV": 0.1, "interface_energy_J_per_m2": 0.43, "depth_of_the_deepest_atom_whose_bonding_differs_from_the_bulks_angstrom": 4.2, "k_mesh": [4, 4, 1], "largest_force_eV_per_angstrom": 0.111, "relaxation_settled": true, "thickest_mixed_layer_angstrom": 2.5, "contact_atoms": 67, "contact_atoms_over_3.6_angstrom_from_the_semiconductors": 30, "structure_from_the_learned_potential": {"lattice_angstrom": [[4.013, 8.027, 0.0], [-8.027, 4.013, 0.0], [-3.0, 1.597, 34.586]], "species": ["Sc", "Sc", "Pd", "Pd", "Sc", "Pd", "Sc", "Sc", "Pd", "Pd", "Ge", "Pd", "Pd", "Ge", "Ge", "Pd", "Pd", "Pd", "Ge", "Pd", "Pd", "Ge", "Pd", "Ge", "Sc", "Pd", "Ge", "Ge", "Ge", "Ge", "Ge", "Ge", "Ge", "Ge", "Ge", "Ge", "Ge", "Ge", "Ge", "Ge", "Ge", "Ge", "Ge", "Ge", "Ge", "Ge", "Ge", "Ge", "Ge", "Ge", "Ge", "Ge", "Ge", "Ge", "Ge", "Ge", "Ge", "Ge", "Ge", "Ge", "Ge", "Ge", "Ge", "Ge", "Ge", "Ge", "Ge", "Ge", "Ge", "Ge", "Ge", "Ge", "Ge", "Ge", "Ge", "Ge", "Ge", "Ge", "Ge", "Ge", "Ge", "Ge", "Ge", "Ge", "Ge", "Ge", "Ge", "Ge", "Ge", "Ge", "Ge", "Ge", "Ge", "Ge", "Ge", "Pd", "Pd", "Ge", "Ge", "Pd", "Pd", "Pd", "Pd", "Pd", "Ge", "Sc", "Sc", "Pd", "Pd", "Pd", "Sc", "Sc", "Sc", "Pd", "Pd", "Pd", "Pd", "Pd", "Pd", "Pd", "Pd", "Pd", "Pd", "Pd", "Pd", "Sc", "Sc", "Sc", "Sc", "Sc", "Pd", "Pd", "Pd", "Pd", "Pd", "Pd", "Pd", "Pd", "Pd", "Pd", "Pd", "Pd", "Pd", "Pd", "Pd"], "cartesian_positions_angstrom": [[-0.926, 8.518, -14.716], [-4.311, 5.984, -14.684], [1.822, 7.989, -14.638], [-3.879, 8.874, -14.583], [-1.832, 2.768, -14.582], [-4.542, 3.213, -14.564], [1.325, 5.205, -14.534], [-3.405, 11.618, -14.509], [0.966, 2.352, -14.462], [-1.596, 5.698, -14.403], [-2.701, 7.509, -12.782], [-2.164, 9.971, -12.648], [-5.21, 7.468, -12.48], [0.887, 7.912, -12.414], [-2.773, 4.559, -12.451], [-0.892, 1.21, -12.366], [2.792, 6.276, -12.323], [-5.341, 4.646, -12.372], [0.34, 3.338, -12.248], [-0.259, 5.636, -11.826], [-3.454, 2.294, -11.764], [-3.412, 11.614, -11.267], [-1.098, 8.044, -10.851], [-4.506, 6.072, -10.535], [-3.864, 8.839, -10.336], [1.042, 1.864, -10.237], [1.546, 6.035, -10.117], [-1.321, 10.412, -10.12], [-2.031, 5.856, -9.938], [-1.68, 1.971, -10.0], [1.802, 3.858, -8.778], [1.963, 7.984, -8.601], [-5.997, 4.217, -8.564], [-1.949, 3.909, -8.463], [-1.921, 8.021, -8.438], [-4.128, 8.031, -7.226], [3.993, 7.949, -7.168], [0.03, 4.007, -7.056], [-3.996, 4.056, -7.102], [0.062, 8.053, -7.041], [-0.005, 10.075, -5.665], [-4.01, 6.059, -5.705], [-4.024, 9.998, -5.704], [0.002, 1.945, -5.702], [0.012, 6.027, -5.656], [2.007, 6.02, -4.257], [-2.007, 2.007, -4.257], [-2.007, 6.02, -4.257], [-2.007, 10.033, -4.257], [-6.02, 6.02, -4.257], [2.007, 8.027, -2.838], [-2.007, 4.013, -2.838], [-2.007, 8.027, -2.838], [-6.02, 4.013, -2.838], [-6.02, 8.027, -2.838], [-4.013, 8.027, -1.419], [0.0, 0.0, -1.419], [0.0, 4.013, -1.419], [0.0, 8.027, -1.419], [-4.013, 4.013, -1.419], [-4.013, 10.033, 0.0], [0.0, 2.007, 0.0], [0.0, 6.02, 0.0], [0.0, 10.033, 0.0], [-4.013, 6.02, 0.0], [-2.007, 6.02, 1.419], [-2.007, 10.033, 1.419], [-6.02, 6.02, 1.419], [2.007, 6.02, 1.419], [-2.007, 2.007, 1.419], [-2.007, 8.027, 2.838], [-6.02, 4.013, 2.838], [-6.02, 8.027, 2.838], [2.007, 8.027, 2.838], [-2.007, 4.013, 2.838], [0.0, 4.013, 4.257], [0.0, 8.027, 4.257], [-4.013, 4.013, 4.257], [-4.013, 8.027, 4.257], [0.0, 0.0, 4.257], [0.031, 6.028, 5.672], [-0.036, 10.025, 5.672], [-4.059, 6.04, 5.696], [-4.015, 10.032, 5.716], [0.042, 1.984, 5.694], [-2.011, 2.078, 7.024], [-2.007, 5.937, 7.028], [1.997, 6.062, 7.162], [-2.004, 9.977, 7.162], [-6.024, 6.015, 7.233], [-2.011, 4.005, 8.581], [-5.378, 3.97, 8.649], [1.359, 4.039, 8.65], [1.953, 8.227, 8.578], [-1.962, 7.811, 8.586], [-2.564, 10.074, 9.786], [2.544, 5.97, 9.789], [-7.95, 4.091, 10.011], [-4.109, 7.938, 10.007], [-0.371, 5.283, 10.042], [-3.654, 2.736, 10.048], [-6.028, 6.006, 10.045], [-0.729, 2.482, 10.109], [-3.297, 5.538, 10.104], [-0.007, 8.026, 10.177], [0.817, 3.769, 12.062], [-4.848, 4.247, 12.063], [-1.104, 9.449, 12.105], [-2.017, 4.008, 12.106], [1.079, 6.601, 12.102], [-2.291, 1.261, 12.192], [-1.738, 6.75, 12.187], [-4.02, 10.024, 12.226], [-7.589, 4.908, 12.251], [-4.475, 7.126, 12.245], [-6.028, 6.022, 14.177], [-0.419, 5.229, 14.097], [-2.822, 8.413, 14.101], [2.8, 7.631, 14.104], [-3.614, 2.792, 14.1], [-0.803, 2.462, 14.147], [-3.231, 5.563, 14.135], [2.366, 4.84, 14.073], [-0.013, 8.019, 14.188], [-6.399, 3.174, 14.073], [0.801, 3.614, 16.097], [-1.62, 6.811, 16.09], [-4.032, 10.021, 16.078], [-2.426, 1.2, 16.076], [-4.809, 4.41, 16.08], [0.388, 0.78, 16.082], [-2.023, 4.031, 16.123], [-4.407, 7.234, 16.102], [1.195, 6.397, 16.1], [-1.23, 9.634, 16.094], [-6.011, 6.025, 18.048], [-0.459, 5.223, 18.106], [-2.836, 8.388, 18.103], [2.798, 7.642, 18.07], [-3.593, 2.804, 18.079], [-0.823, 2.382, 18.067], [-3.252, 5.624, 18.169], [2.39, 4.826, 18.071], [-0.01, 8.012, 18.045], [-6.396, 3.221, 18.029]]}, "structure_relaxed_in_r2scan": {"lattice_angstrom": [[4.013, 8.027, 0.0], [-8.027, 4.013, 0.0], [-2.982, 1.62, 34.545]], "species": ["Sc", "Sc", "Pd", "Pd", "Sc", "Pd", "Sc", "Sc", "Pd", "Pd", "Ge", "Pd", "Pd", "Ge", "Ge", "Pd", "Pd", "Pd", "Ge", "Pd", "Pd", "Ge", "Pd", "Ge", "Sc", "Pd", "Ge", "Ge", "Ge", "Ge", "Ge", "Ge", "Ge", "Ge", "Ge", "Ge", "Ge", "Ge", "Ge", "Ge", "Ge", "Ge", "Ge", "Ge", "Ge", "Ge", "Ge", "Ge", "Ge", "Ge", "Ge", "Ge", "Ge", "Ge", "Ge", "Ge", "Ge", "Ge", "Ge", "Ge", "Ge", "Ge", "Ge", "Ge", "Ge", "Ge", "Ge", "Ge", "Ge", "Ge", "Ge", "Ge", "Ge", "Ge", "Ge", "Ge", "Ge", "Ge", "Ge", "Ge", "Ge", "Ge", "Ge", "Ge", "Ge", "Ge", "Ge", "Ge", "Ge", "Ge", "Ge", "Ge", "Ge", "Ge", "Ge", "Pd", "Pd", "Ge", "Ge", "Pd", "Pd", "Pd", "Pd", "Pd", "Ge", "Sc", "Sc", "Pd", "Pd", "Pd", "Sc", "Sc", "Sc", "Pd", "Pd", "Pd", "Pd", "Pd", "Pd", "Pd", "Pd", "Pd", "Pd", "Pd", "Pd", "Sc", "Sc", "Sc", "Sc", "Sc", "Pd", "Pd", "Pd", "Pd", "Pd", "Pd", "Pd", "Pd", "Pd", "Pd", "Pd", "Pd", "Pd", "Pd", "Pd"], "cartesian_positions_angstrom": [[-0.981, 8.486, -14.727], [-4.296, 5.957, -14.696], [1.798, 7.974, -14.583], [-3.901, 8.83, -14.555], [-1.868, 2.756, -14.623], [-4.576, 3.166, -14.567], [1.334, 5.163, -14.555], [-3.414, 11.613, -14.524], [0.939, 2.338, -14.456], [-1.53, 5.693, -14.411], [-2.716, 7.456, -12.746], [-2.193, 9.912, -12.645], [-5.242, 7.422, -12.488], [0.889, 7.934, -12.366], [-2.694, 4.531, -12.477], [-0.915, 1.229, -12.362], [2.774, 6.254, -12.321], [-5.317, 4.556, -12.397], [0.324, 3.349, -12.271], [-0.247, 5.63, -11.756], [-3.506, 2.314, -11.743], [-3.417, 11.618, -11.308], [-1.084, 8.047, -10.832], [-4.359, 5.958, -10.66], [-3.905, 8.727, -10.318], [1.156, 1.891, -10.294], [1.581, 6.043, -10.074], [-1.42, 10.373, -10.07], [-1.986, 5.937, -9.834], [-1.667, 1.988, -10.007], [1.793, 3.831, -8.741], [1.959, 8.016, -8.583], [-6.046, 4.235, -8.554], [-1.949, 3.916, -8.451], [-1.927, 8.107, -8.402], [-4.139, 8.039, -7.208], [3.984, 7.97, -7.134], [0.026, 4.027, -7.035], [-4.025, 4.055, -7.117], [0.066, 8.08, -7.026], [-0.007, 10.092, -5.657], [-4.003, 6.054, -5.705], [-4.026, 10.01, -5.696], [0.0, 1.965, -5.688], [0.008, 6.044, -5.649], [2.007, 6.02, -4.257], [-2.007, 2.007, -4.257], [-2.007, 6.02, -4.257], [-2.007, 10.033, -4.257], [-6.02, 6.02, -4.257], [2.007, 8.027, -2.838], [-2.007, 4.013, -2.838], [-2.007, 8.027, -2.838], [-6.02, 4.013, -2.838], [-6.02, 8.027, -2.838], [-4.013, 8.027, -1.419], [0.0, 0.0, -1.419], [0.0, 4.013, -1.419], [0.0, 8.027, -1.419], [-4.013, 4.013, -1.419], [-4.013, 10.033, 0.0], [0.0, 2.007, 0.0], [0.0, 6.02, 0.0], [0.0, 10.033, 0.0], [-4.013, 6.02, 0.0], [-2.007, 6.02, 1.419], [-2.007, 10.033, 1.419], [-6.02, 6.02, 1.419], [2.007, 6.02, 1.419], [-2.007, 2.007, 1.419], [-2.007, 8.027, 2.838], [-6.02, 4.013, 2.838], [-6.02, 8.027, 2.838], [2.007, 8.027, 2.838], [-2.007, 4.013, 2.838], [0.0, 4.013, 4.257], [0.0, 8.027, 4.257], [-4.013, 4.013, 4.257], [-4.013, 8.027, 4.257], [0.0, 0.0, 4.257], [0.016, 6.019, 5.664], [-0.022, 10.035, 5.663], [-4.056, 6.036, 5.7], [-4.015, 10.033, 5.714], [0.04, 1.99, 5.701], [-2.01, 2.066, 7.037], [-2.009, 5.954, 7.038], [1.991, 5.996, 7.145], [-1.996, 10.053, 7.146], [-6.021, 6.018, 7.246], [-2.01, 4.009, 8.564], [-5.211, 3.977, 8.629], [1.184, 4.047, 8.625], [1.913, 8.146, 8.544], [-1.924, 7.902, 8.542], [-2.572, 10.227, 9.743], [2.558, 5.824, 9.741], [-8.058, 4.133, 9.976], [-3.991, 7.904, 9.97], [-0.429, 5.325, 10.1], [-3.596, 2.689, 10.095], [-6.03, 6.016, 9.96], [-0.732, 2.53, 10.145], [-3.301, 5.485, 10.137], [-0.006, 8.022, 10.165], [0.778, 3.712, 12.113], [-4.813, 4.302, 12.106], [-1.17, 9.501, 12.068], [-2.017, 4.01, 12.14], [1.154, 6.538, 12.074], [-2.327, 1.258, 12.236], [-1.705, 6.761, 12.232], [-4.023, 10.026, 12.22], [-7.572, 4.888, 12.197], [-4.487, 7.143, 12.186], [-6.027, 6.02, 14.116], [-0.411, 5.234, 14.094], [-2.836, 8.41, 14.078], [2.816, 7.631, 14.082], [-3.627, 2.782, 14.093], [-0.794, 2.447, 14.132], [-3.243, 5.576, 14.121], [2.37, 4.839, 14.062], [-0.012, 8.018, 14.116], [-6.4, 3.174, 14.061], [0.801, 3.625, 16.072], [-1.618, 6.812, 16.076], [-4.029, 10.028, 16.06], [-2.426, 1.198, 16.061], [-4.822, 4.4, 16.06], [0.402, 0.791, 16.066], [-2.026, 4.019, 16.092], [-4.413, 7.231, 16.076], [1.192, 6.425, 16.074], [-1.225, 9.601, 16.07], [-6.004, 6.024, 18.022], [-0.45, 5.217, 18.073], [-2.833, 8.394, 18.081], [2.794, 7.637, 18.045], [-3.603, 2.794, 18.058], [-0.818, 2.394, 18.036], [-3.25, 5.62, 18.108], [2.393, 4.828, 18.032], [-0.011, 8.012, 18.05], [-6.397, 3.2, 18.004]]}}], "notes_on_the_results": {"notes": ["in 1 of its 2 cells the two crystals have mixed, so the interface isn't abrupt: the barrier there is that of the mixed layer found, and not of the contact's own crystal and face, and the interface energy includes the heat of that reaction, as far as this thin cell and short search let it go", "the search could add or remove atoms at the chemical potentials given, as if from a reservoir, and the interface energy includes what that gained; had the two crystals been their only source, with pure elements left over, the same cells would give 0.68 J/m², or less if those elements reacted in turn"]}, "run_times": ["structure search with the learned potential PET-MAD, 3 runs (123 to 145 atoms): 667 to 911 s each on 16 vCPUs (AMD EPYC, Intel Xeon).", "r²SCAN relaxation in our DFT code, 2 runs (124 to 145 atoms): 309 to 429 s each on 16 vCPUs (Intel Xeon).", "r²SCAN single point in our DFT code (124 atoms): 563 s on 16 vCPUs (AMD EPYC).", "r²SCAN single point in our DFT code (145 atoms): 141 s on 60 vCPUs (AMD EPYC)."]}